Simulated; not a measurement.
{"formula": "Y2Pt3Si5", "space_group": "Ibam", "property": "plasma frequency and Fermi velocity", "method": {"name": "r²SCAN", "program": "The DFT code and BoltzTraP2 26.3.1", "known_error": "In our tests on 28 metals, its plasma frequencies missed the measured ones by 13% in the median and were mostly too high, most of all in the magnets Fe and FeSn, at 1.7 and 2.6 times the measured."}, "notes": ["BoltzTraP2 interpolated the bands from 1840 irreducible k-points. The sums over the Fermi surface are at 300 K, without spin–orbit coupling. The plasma frequency is Drude's, unscreened. All electrons are taken to have one mean free path λ, which isn't calculated. Correlations that make electrons heavier are left out."], "structure": {"cell": {"a": 9.968, "b": 11.325, "c": 6.015}, "sites": [["Y", "8j", 0.2301, 0.371, 0], ["Pt", "4a", 0, 0, 0.25], ["Pt", "8j", 0.114, 0.6368, 0], ["Si", "4b", 0.5, 0, 0.25], ["Si", "8g", 0, 0.2291, 0.25], ["Si", "8j", 0.15, 0.1133, 0]], "relaxed_in": "r²SCAN", "starting_structure": "a calculated one from the Alexandria database"}, "values": {"plasma_frequency_eV": 2.88, "rms_fermi_velocity_1e5_m_per_s": 4.75, "resistivity_times_mean_free_path_1e-16_ohm_m2": 30.5, "lowest_plasma_frequency_eV": 2.08, "highest_plasma_frequency_eV": 3.22, "resistivity_times_mean_free_path_along_best_axis_1e-16_ohm_m2": 24.6, "resistivity_times_mean_free_path_along_worst_axis_1e-16_ohm_m2": 53.4}, "ground_state": {"method": "r²SCAN", "program": "dft", "energy_above_hull_meV_per_atom": 0, "magnetic_order": "none"}, "notes_on_the_results": {"notes": ["The plasma frequency is 3.22 eV along b, 3.21 along c and 2.08 along a, with a root mean square of 2.88. On their own k-mesh, these sums have 0.24 states per eV and atom at the Fermi level.", "The resistivity times λ is 24.6 × 10⁻¹⁶ Ω m² along c, 25.6 along b and 53.4 along a, with a harmonic mean of 30.5."]}, "run_times": {"this_property": ["r²SCAN single point with band energies, 10 runs (20 atoms, 144 k-points): from 11 s (bands at 51 k-points) to 70 s (bands at 920 k-points) on 16 vCPUs (AMD EPYC), summing to 6.8 min.", "BoltzTraP2, band interpolation and Boltzmann transport, 5 runs (20 atoms, 6 bands): from 2 s (51 irreducible k-points) to 17 s (1,840 irreducible k-points) on 4 vCPUs (Intel Xeon), summing to 30 s.", "Together these used 1.9 vCPU-hours."]}}